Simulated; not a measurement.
{"formula": "Ru3Al2B2", "space_group": "Cmmm", "property": "vacancy", "of": {"defect": "Ru vacancy", "site": ["Ru", "4i", 0, 0.1749, 0], "charge": 0}, "method": {"name": "r²SCAN supercell, relaxed in a fixed cell", "program": "dft", "known_error": "In 25 pure metals the vacancy's energy was 0.3 eV from the measured one on average and up to 1.1 eV off; no alloy or metallic compound was checked, and of magnetic compounds only two oxides, whose O vacancies were 0.3 and 0.9 eV too high."}, "notes": ["It is in a supercell of 70 atoms that repeats every 9.3 Å.", "In the compound the chemical potential of Ru is at most its element's, and wherever it is lower, the vacancy costs less by as much.", "An element's sites are numbered in the order in which the structure lists them."], "structure": {"cell": {"a": 3.022, "b": 17.645, "c": 2.921}, "sites": [["Ru", "2a", 0, 0, 0], ["Ru", "4i", 0, 0.1749, 0], ["Al", "4j", 0, 0.4211, 0.5], ["B", "4j", 0, 0.2779, 0.5]], "relaxed_in": "r²SCAN", "starting_structure": "a calculated one from the Materials Project"}, "values": {"formation_energy_with_its_atom_put_in_its_element_eV": 1.03, "the_same_with_no_atom_moved_eV": 1.55, "element_as": "hcp Ru (space group P6_3/mmc)", "change_of_net_moment_muB": 0.0}, "ground_state": {"method": "r²SCAN", "program": "dft", "energy_above_hull_meV_per_atom": 81, "magnetic_order": "none"}, "notes_on_the_results": {"notes": ["Of the sites that DFT relaxed, the cheapest is Ru2.", "Relaxing moves the nearest atoms: 6 B by 0.06 Å inwards on average; 4 Al by 0.09 Å inwards.", "A learned potential (PET-OMat) gave DFT its first guesses. It also pushed the atoms around this vacancy to look for other minima, and the lowest that it reached in that way led DFT to a higher form. Also relaxed: Ru2 from a pushed guess, 0.45 eV higher (its largest move is B's 1.33 Å and its shortest new contact is B–B at 1.69 Å); Ru1, 0.63 eV higher (its largest move is Al's 0.09 Å). That comparison is only on the relaxation's coarser k-points."]}, "run_times": {"this_property": ["The learned potential PET-OMat, relaxations of a supercell with a vacancy (69 atoms, 2 defect positions): 59 s on 16 vCPUs (AMD EPYC).", "r²SCAN relaxation in a fixed cell, 4 runs (3×3×3 k-mesh): from 33 s to 86 s (both of those: 69 atoms, 5 steps) on 16 vCPUs (AMD EPYC), summing to 4.0 min.", "r²SCAN single point, 10 runs: from 25 s (69 atoms, 3×3×3 k-mesh) to 4.5 min (69 atoms, 210 k-points) on 16 vCPUs (AMD EPYC), summing to 14 min.", "r²SCAN single point (7 atoms, 270 k-points): 15 s on 4 vCPUs (Intel Xeon).", "Together these used 5.1 vCPU-hours.", "Its runs, timed or not, include those on the perfect crystal, but not any shared ones behind its element's energy."]}}